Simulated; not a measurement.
{"material": "P6/mmm LaZn₅(0001) on P2₁/c MoO₂(010)", "family": "joints between two conductors", "design": {"substrate": "MoO2", "film": "LaZn5", "fit": 1}, "method": "One abrupt interface between two stoichiometric slabs in vacuum, at 0 K, with the film strained to the substrate. Indices are on the axes of each space group's standard setting. Each crystal was relaxed beforehand in r²SCAN+rVV10 in VASP. The learned potential PET-MAD ranked its faces and endings, and with D3 chose the arrangement, and but for magnetic metals and some other magnets set the film's thinning and inner displacements and each slab's far face, which DFT holds as they are. r²SCAN+rVV10 in our DFT code (PAW, 480 eV, dipole correction) relaxed up to 6 Å on each side of the interface, and the same atoms of each slab alone, for up to three pairs of endings. The values are those of the pair with the highest work of separation less the cost of its two cuts, which is the potential's less what the bare slabs gain in DFT.", "check_against_measurements": {"summary": "The works were compared with published values for 30 pairs. The 6 pairs of solid elements, whose values rest on estimated surface energies, were 0.27 J/m² off (root mean square), but the 24 of a metal on a carbide, nitride or boride, mostly measured as liquid drops and then raised by 28% (the median by which the solid metals' calculated surface energies exceed their liquids' measured surface tensions), were 1.3 J/m² too high on average, and their differences hardly beat predicting none (1.15 against 1.26 J/m²). The work functions of 41 faces, nearly all of elements, were 0.31 eV off, and 0.11 eV too low on average. Works between other compounds, and the distance, are unchecked. About a fifth of the library was added after this comparison: most of its magnets, ordered alloys and semimetals, every crystal of over 24 atoms, and those with Pr, Nd or a noble gas.", "properties": {"work of separation": {"bar": "missed, with an error in a change of 1.18 J/m², against a bar of 0.45 and 1.44 for predicting no change", "least_change_taken_as_resolved": "1.45 J/m²"}, "contact potential": {"bar": "missed, with an error in a change of 0.41 eV, against a bar of 0.30 and 0.82 for predicting no change", "least_change_taken_as_resolved": "0.45 eV"}}}, "warnings": ["MoO₂ is taken to have no magnetic order, and so has no spin here, whether or not r²SCAN would give it a moment.", "Nothing tests how far the two crystals would react in time, or whether this interface could be grown. Other faces, endings or oxygen contents can give very different values."], "substrate": {"formula": "MoO2", "space_group": "P2_1/c", "lattice_lengths_A": [5.534, 4.865, 5.636], "face": "(010)", "cells_in_the_ending": 1, "outer_planes_before_relaxing": "O₂, Mo₂ at 1.1 Å, O₂ at 2.1 Å, O₂ at 2.5 Å", "on_the_relaxed_bare_face": "each element's outermost atom lies at a depth of 0.0 Å for O and 1.3 Å for Mo", "bare_work_function_eV": 6.12}, "film": {"formula": "LaZn5", "space_group": "P6/mmm", "lattice_lengths_A": [5.41, 5.41, 4.183], "face": "(0001)", "cells_in_the_ending": 1, "outer_planes_before_relaxing": "LaZn₂, Zn₃ at 2.1 Å", "on_the_relaxed_bare_face": "each element's outermost atom lies at a depth of 0.0 Å for Zn and 0.1 Å for La", "note": "The lattice lengths are the unstrained crystal's, and the bare levels the strained film's.", "bare_work_function_eV": 3.72}, "fit": "1 cell of LaZn₅(0001) on 1 of MoO₂(010), with [2-1-10] along [100], in 27.0 Å² and 48 atoms; the film is strained by +4.2% and +2.0% in the plane and −2.9% along its normal", "values": {"work_of_separation_J_per_m2": 2.06, "shortest_distance_across_A": 1.94, "contact_potential_eV": -2.4}, "standard_errors": {}, "definitions": {"work_of_separation_J_per_m2": "The energy to part the interface into two relaxed slabs, with the film still strained.", "shortest_distance_across_A": "The shortest distance between an atom of the substrate and one of the film.", "contact_potential_eV": "The film's work function less the substrate's, on the bare faces that join."}, "search": ["the learned potential PET-MAD, with D3's dispersion, relaxed 32 placings of 2 pairs of endings, and has a work of separation of 1.73 J/m² for this one", "MoO₂ ends, before relaxing and in one cell of its face, in O₂, Mo₂ at 1.1 Å, O₂ at 2.1 Å, O₂ at 2.5 Å", "LaZn₅ ends, before relaxing and in one cell of its face, in LaZn₂, Zn₃ at 2.1 Å"], "other_endings": ["in the same DFT with LaZn₅ ending in Zn₃, LaZn₂ at 2.1 Å, which ranks 0.07 J/m² behind: contact potential −1.69 eV and work of separation 1.99 J/m², with a bare work function of 4.43 eV for LaZn₅ and Zn–O nearest across (its joined cell's furthest atom, of Zn, moved 0.57 Å)"], "bonding": "shortest distance across 1.94 Å (Zn–O, the film's atom first); contacts within 1.17 times their covalent radii and 0.7 Å of both atoms' shortest: Zn–O 3.7 per nm² at 1.94 Å, La–O 7.4 per nm² at 2.24–2.63 Å, Zn–Mo 3.7 per nm² at 2.79 Å", "structure": {"cell_A": [[5.534, 0.0, 0.0], [-2.699, 4.871, 0.0], [0.0, 0.0, 38.4]], "symbols": "O O Mo Mo O O O O Mo Mo O O O O Mo Mo O O O O Mo Mo O O O O Mo Mo O O Zn Zn Zn La Zn Zn Zn Zn Zn La Zn Zn Zn Zn Zn La Zn Zn", "substrate_atoms": 30, "positions_from_the_learned_potential_A": [[0.16, 0.01, 7.3], [-0.85, 2.7, 7.59], [4.91, 1.09, 8.65], [-1.97, 3.77, 8.74], [3.24, 1.94, 9.51], [1.83, 4.24, 9.58], [0.45, 1.83, 9.97], [-0.8, 4.43, 10.04], [2.06, 1.38, 11.06], [0.75, 3.48, 11.12], [3.64, 0.44, 12.0], [2.39, 3.04, 12.12], [0.96, 0.59, 12.42], [-0.49, 2.87, 12.51], [4.86, 1.04, 13.47], [-2.03, 3.83, 13.54], [3.32, 1.99, 14.46], [1.87, 4.27, 14.57], [0.44, 1.83, 14.88], [-0.8, 4.42, 14.98], [2.09, 1.4, 15.86], [0.77, 3.47, 15.96], [3.65, 0.46, 16.86], [2.38, 2.98, 17.06], [0.98, 0.62, 17.35], [-0.43, 2.96, 17.5], [4.81, 1.04, 18.23], [-2.07, 3.87, 18.41], [4.01, 2.2, 19.62], [1.61, 4.29, 19.33], [3.24, 3.28, 31.07], [4.58, 0.85, 31.1], [1.81, 0.84, 31.08], [0.47, 3.28, 29.12], [3.22, 1.64, 29.02], [0.41, 0.05, 29.02], [3.23, 3.28, 27.05], [4.58, 0.84, 27.04], [1.82, 0.84, 27.05], [0.47, 3.28, 25.09], [3.26, 1.67, 25.02], [0.37, 0.02, 25.07], [3.22, 3.34, 23.0], [4.64, 0.8, 22.99], [1.79, 0.82, 23.13], [0.38, 3.26, 20.89], [3.07, 1.56, 21.2], [0.63, 0.16, 20.92]], "relaxed_positions_A": [[0.16, 0.01, 7.3], [-0.85, 2.7, 7.59], [4.91, 1.09, 8.65], [-1.97, 3.77, 8.74], [3.24, 1.94, 9.51], [1.83, 4.24, 9.58], [0.45, 1.83, 9.97], [-0.8, 4.43, 10.04], [2.06, 1.38, 11.06], [0.75, 3.48, 11.12], [3.64, 0.44, 12.0], [2.39, 3.04, 12.12], [0.96, 0.59, 12.42], [-0.49, 2.87, 12.51], [4.86, 1.04, 13.47], [-2.03, 3.83, 13.54], [3.32, 1.99, 14.44], [1.86, 4.26, 14.56], [0.44, 1.82, 14.89], [-0.8, 4.41, 15.0], [2.09, 1.41, 15.87], [0.78, 3.46, 15.97], [3.67, 0.45, 16.86], [2.44, 3.0, 17.02], [1.0, 0.66, 17.36], [-0.39, 2.97, 17.54], [4.81, 1.05, 18.21], [-2.07, 3.94, 18.42], [3.85, 2.15, 19.54], [1.67, 4.28, 19.36], [3.17, 3.27, 31.16], [4.52, 0.85, 31.2], [1.74, 0.84, 31.17], [0.4, 3.28, 29.21], [3.15, 1.63, 29.12], [0.34, 0.04, 29.12], [3.16, 3.27, 27.15], [4.51, 0.84, 27.14], [1.75, 0.84, 27.15], [0.39, 3.27, 25.14], [3.17, 1.66, 25.08], [0.31, 0.02, 25.11], [3.12, 3.33, 23.03], [4.54, 0.78, 23.03], [1.73, 0.81, 23.14], [0.31, 3.28, 20.83], [3.04, 1.58, 21.21], [0.46, 0.13, 20.99]], "largest_force_eV_per_A": 0.046}, "run_times": ["structure search with the learned potential PET-MAD and D3 (48 atoms): 186 s on 16 vCPUs (AMD EPYC).", "r²SCAN+rVV10 relaxation of a slab in our DFT code, 5 runs (18 to 48 atoms): 38 to 170 s each on 16 vCPUs (Intel Xeon).", "r²SCAN+rVV10 single point of a slab in our DFT code, 5 runs (18 to 48 atoms): 22 to 218 s each on 16 vCPUs (AMD EPYC, Intel Xeon)."]}